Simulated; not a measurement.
{"formula": "Y2Cu2O5", "space_group": "Pna2_1", "property": "band gap", "method": {"name": "HSE06, without phonons or spin–orbit coupling", "program": "dft", "known_error": "In our tests on nine magnetic oxides of copper, HSE06's gap was always wider than the measured one, by 1.4 eV on average."}, "notes": ["HSE06's band edges were sought on its k-mesh, at points where the ground state's bands lie at or near their edges, and where its own levels pointed to a narrower gap. So a place that symmetry doesn't fix is usually taken from those bands, and is only rough.", "Excitations within a partly filled d shell can absorb light far below this gap.", "Coordinates of k are in the reciprocal axes of the conventional cell.", "The remaining notes are on the crystal's structure and ground state.", "r²SCAN can choose the wrong magnetic order, or give one to a crystal that really has none."], "structure": {"cell": {"a": 10.804, "b": 3.506, "c": 12.451}, "sites": [["Y", "4a", 0.0429, 0.2203, 0], ["Y", "4a", 0.2074, 0.2194, 0.3281], ["Cu", "4a", 0.0116, 0.34, 0.7161], ["Cu", "4a", 0.2378, 0.1556, 0.6125], ["O", "4a", 0.075, 0.7264, 0.3545], ["O", "4a", 0.0725, 0.2775, 0.5666], ["O", "4a", 0.1248, 0.3467, 0.1641], ["O", "4a", 0.1754, 0.7234, 0.9743], ["O", "4a", 0.1768, 0.2164, 0.7625]], "relaxed_in": "r²SCAN", "starting_structure": "a measured one from the Crystallography Open Database"}, "values": {"band_gap_eV": 3.61, "gap_type": "indirect, but nearly direct", "valence_top_at": "zone-boundary point k = (0, 0, 0.5)", "conduction_bottom_at": "zone-boundary point k = (0.5, 0, 0)", "least_direct_gap_eV": 3.64, "least_direct_gap_at": "near k = (0.33, 0, 0.5)", "sizes_of_the_largest_moments_within_atomic_spheres_μB": {"Cu": 0.71, "O": 0.14}}, "ground_state": {"method": "r²SCAN", "program": "dft", "energy_above_hull_meV_per_atom": 31, "band_gap_eV": 1.45, "magnetic_order": "antiferromagnetic"}, "run_times": {"this_property": ["HSE06 single point with band energies (36 atoms, 24 k-points, bands at 5 k-points, spin-polarised): 2.5 min on 32 vCPUs (AMD EPYC)."]}}